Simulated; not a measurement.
{"material": "amorphous AlN on 4H-SiC", "family": "amorphous insulators on GaN and silicon carbide", "design": {"channel": "4H-SiC", "host": "Al", "guest": null, "share": 0.2, "nitrogen": 1}, "what": "one cell of amorphous AlN", "formula": "Al71N71", "method": "Quenched from the melt with the learned potential PET-MAD, which also gave the vibrations, and relaxed with its cell in r²SCAN (our DFT code). The gap with vibrations is from one snapshot, so its difference from the gap at rest is noisy. A gap is at Γ. It passes over one filled level for every 20 anions, and up to as many empty ones that are spread over fewer than ten atoms. Our DFT code is version 0.2.0, and VASP is version 6.6.1, in our patched build r10. PET-MAD gives forces in two ways, as the gradient of its energy and by a quicker direct prediction, which needn't agree with it. This cell was quenched with the gradient, and the glasses in the method's own check against measurements with the direct forces. The optical permittivity is from r²SCAN in VASP.", "check_against_measurements": {"summary": "Barriers for holes were compared with 18 photoemission values from three groups, mostly of simple oxides on GaN. A change of insulator within one group's values was 0.63 eV off, against 1.03 eV for predicting no change, but among the metal oxides alone it was hardly better than predicting no change. Barriers for electrons failed the same check (1.6 eV off, no better than no change), and oxynitrides, the interface's own dipole and the other properties are unchecked.", "properties": {"barrier for holes": {"bar": "missed, with an error in a change of 0.63 eV, where 0.5 was allowed and predicting no change gives 1.03", "least_change_taken_as_resolved": "0.65 eV"}}, "failed": {"barrier for electrons": "an error in a change of 1.63 eV, against a bar of 0.50 and 1.60 for predicting no change"}}, "known_limit": "Against 12 measured cases on GaN and SiC, ten of this method's conduction edges were within about 0.8 eV, as often high as low. MgO's was about 3 eV too low, and that of an oxide of Al and Ti 1.5 eV too high. So a change in the barrier for electrons between insulators was no better than predicting none.", "caveats": ["By our own rule, a cell is partly crystallised if its cations' strongest Bragg peak is over half a perfect crystal's. Glassy ones have 0.15 to 0.4 of it, and some lie between.", "The hybrid's gaps of these glasses can miss those of real films by about 2 eV either way. Silica's is 9.9 eV against a measured 8.9 (Afanas'ev and Stesmans, 2000), and MgO's barriers on GaN are 2.3 eV for holes and 0.1 for electrons, against a measured 1.2 and 2.8 (Supardan and colleagues, 2019)."], "quench_ps": 13.8, "partly_crystallised": false, "density_g_cm3": 3.024, "optical_permittivity_zz": 4.465, "gap_ev": {"r2scan": 2.877, "hse06": 3.609, "dielectric_dependent_pbe0": 4.13, "dielectric_dependent_pbe0_with_vibrations": 3.883}, "cations": {"Al": {"anions_around": 3.972, "median_bond_angstrom": 1.896}}, "largest_force_left_ev_angstrom": 0.046, "structure_from_learned_potential": {"lattice_angstrom": [[11.715, 0.0, 0.0], [0.0, 11.715, 0.0], [0.0, 0.0, 11.715]], "sites_fractional": [["Al", 0.2028, 0.3514, 0.5481], ["Al", 0.9071, 0.9356, 0.583], ["Al", 0.0128, 0.7399, 0.3361], ["Al", 0.5807, 0.2729, 0.6324], ["N", 0.4066, 0.8563, 0.5432], ["Al", 0.3611, 0.9212, 0.0361], ["Al", 0.5951, 0.785, 0.3016], ["N", 0.1492, 0.2656, 0.4195], ["N", 0.7371, 0.434, 0.299], ["Al", 0.7189, 0.5126, 0.7091], ["N", 0.3191, 0.6822, 0.3341], ["Al", 0.0681, 0.9425, 0.4384], ["Al", 0.9876, 0.9162, 0.8183], ["Al", 0.7913, 0.3717, 0.1592], ["N", 0.0302, 0.039, 0.5661], ["Al", 0.1767, 0.5713, 0.0137], ["Al", 0.3025, 0.7606, 0.4702], ["N", 0.7084, 0.1088, 0.3606], ["Al", 0.5934, 0.6423, 0.5429], ["Al", 0.3912, 0.1555, 0.0405], ["N", 0.0884, 0.6445, 0.4383], ["N", 0.3082, 0.4654, 0.4991], ["Al", 0.7898, 0.8484, 0.4149], ["N", 0.6847, 0.2232, 0.9124], ["Al", 0.8821, 0.9933, 0.0225], ["N", 0.4973, 0.2949, 0.498], ["N", 0.6853, 0.8694, 0.913], ["Al", 0.1526, 0.0423, 0.9572], ["Al", 0.4776, 0.042, 0.6727], ["N", 0.0767, 0.0542, 0.8208], ["N", 0.2625, 0.1583, 0.9458], ["N", 0.5317, 0.0538, 0.5241], ["Al", 0.5247, 0.8638, 0.859], ["Al", 0.7423, 0.9576, 0.7976], ["N", 0.7541, 0.6782, 0.0464], ["N", 0.7231, 0.6673, 0.6447], ["N", 0.866, 0.5054, 0.4817], ["N", 0.4867, 0.5767, 0.968], ["N", 0.7594, 0.9421, 0.5363], ["Al", 0.6827, 0.3797, 0.9536], ["N", 0.06, 0.4589, 0.8232], ["N", 0.6377, 0.4662, 0.829], ["N", 0.9103, 0.6469, 0.2539], ["Al", 0.0389, 0.5437, 0.2074], ["N", 0.2413, 0.4255, 0.9813], ["N", 0.7092, 0.3854, 0.6104], ["Al", 0.1176, 0.9647, 0.1965], ["Al", 0.45, 0.4252, 0.4291], ["N", 0.1392, 0.6865, 0.9087], ["N", 0.2135, 0.8963, 0.9722], ["Al", 0.778, 0.7121, 0.1954], ["Al", 0.9724, 0.3781, 0.4451], ["N", 0.0222, 0.5403, 0.0529], ["Al", 0.2175, 0.5671, 0.4008], ["Al", 0.9871, 0.4073, 0.9612], ["Al", 0.592, 0.6684, 0.0589], ["N", 0.4904, 0.6264, 0.6614], ["N", 0.9423, 0.8547, 0.9661], ["N", 0.7226, 0.0276, 0.1026], ["Al", 0.0845, 0.799, 0.0248], ["Al", 0.1315, 0.3569, 0.2798], ["Al", 0.2197, 0.8076, 0.8388], ["N", 0.8499, 0.0622, 0.8725], ["Al", 0.0394, 0.3541, 0.7089], ["Al", 0.3974, 0.7572, 0.6717], ["Al", 0.863, 0.5755, 0.9977], ["N", 0.1938, 0.4989, 0.2552], ["Al", 0.8657, 0.5198, 0.3292], ["N", 0.1177, 0.8571, 0.7281], ["N", 0.8605, 0.87, 0.7242], ["N", 0.621, 0.781, 0.4657], ["Al", 0.7161, 0.4497, 0.4672], ["N", 0.0324, 0.0398, 0.0797], ["N", 0.3002, 0.0502, 0.6663], ["Al", 0.008, 0.1908, 0.1239], ["Al", 0.6822, 0.9966, 0.2563], ["N", 0.0594, 0.4206, 0.5683], ["Al", 0.4042, 0.0231, 0.2594], ["Al", 0.9989, 0.5666, 0.543], ["N", 0.5853, 0.9232, 0.721], ["Al", 0.1884, 0.2794, 0.0234], ["N", 0.2948, 0.936, 0.1844], ["Al", 0.4585, 0.1618, 0.4403], ["N", 0.0969, 0.803, 0.2002], ["N", 0.0848, 0.0531, 0.3287], ["N", 0.3824, 0.7866, 0.8287], ["Al", 0.2577, 0.774, 0.2116], ["N", 0.8578, 0.2244, 0.1725], ["N", 0.9831, 0.4171, 0.2898], ["N", 0.4754, 0.1907, 0.7428], ["N", 0.3629, 0.4774, 0.7856], ["Al", 0.8626, 0.7078, 0.7078], ["Al", 0.3057, 0.1832, 0.7605], ["Al", 0.0326, 0.1535, 0.4542], ["N", 0.8968, 0.241, 0.4597], ["N", 0.9125, 0.2616, 0.7391], ["N", 0.4543, 0.4419, 0.2531], ["Al", 0.6876, 0.0778, 0.5146], ["Al", 0.3394, 0.5579, 0.2186], ["Al", 0.5959, 0.5155, 0.2839], ["N", 0.4324, 0.1663, 0.1937], ["N", 0.2017, 0.2974, 0.7084], ["Al", 0.5221, 0.912, 0.4583], ["Al", 0.3025, 0.9793, 0.521], ["Al", 0.3971, 0.4352, 0.9478], ["Al", 0.3906, 0.7005, 0.9756], ["N", 0.5779, 0.5256, 0.4429], ["N", 0.5301, 0.9311, 0.2964], ["N", 0.1898, 0.8685, 0.4881], ["Al", 0.2187, 0.4201, 0.8182], ["Al", 0.1425, 0.0083, 0.6854], ["Al", 0.6076, 0.9457, 0.0303], ["Al", 0.0307, 0.6143, 0.8137], ["N", 0.0049, 0.6619, 0.6628], ["N", 0.4554, 0.2961, 0.9916], ["Al", 0.5083, 0.5509, 0.8048], ["N", 0.3317, 0.0799, 0.3946], ["Al", 0.8092, 0.7713, 0.9328], ["N", 0.0315, 0.2593, 0.9777], ["Al", 0.98, 0.168, 0.8534], ["Al", 0.776, 0.1843, 0.7947], ["N", 0.7116, 0.1634, 0.6485], ["Al", 0.8233, 0.2694, 0.6038], ["Al", 0.5323, 0.1965, 0.8887], ["Al", 0.8148, 0.2087, 0.3249], ["N", 0.2925, 0.6589, 0.0964], ["N", 0.9444, 0.8443, 0.4404], ["Al", 0.3485, 0.5451, 0.6372], ["N", 0.7449, 0.8468, 0.2678], ["Al", 0.1255, 0.752, 0.6039], ["N", 0.6495, 0.3232, 0.111], ["Al", 0.2114, 0.1549, 0.3161], ["N", 0.4807, 0.032, 0.9694], ["Al", 0.7222, 0.1844, 0.0708], ["N", 0.8741, 0.6428, 0.8525], ["N", 0.4971, 0.8127, 0.0313], ["N", 0.1575, 0.2392, 0.1798], ["Al", 0.6764, 0.8315, 0.6181], ["N", 0.8301, 0.4243, 0.0079], ["N", 0.6125, 0.6554, 0.2177], ["N", 0.2687, 0.6802, 0.6128], ["Al", 0.4991, 0.3097, 0.1563]]}, "structure_after_r2scan": {"lattice_angstrom": [[11.568, 0.016, -0.002], [0.016, 11.921, 0.125], [-0.002, 0.125, 11.591]], "sites_fractional": [["Al", 0.2046, 0.3512, 0.5494], ["Al", 0.9069, 0.9319, 0.5816], ["Al", 0.013, 0.7415, 0.3355], ["Al", 0.5774, 0.2676, 0.6282], ["N", 0.408, 0.8548, 0.5412], ["Al", 0.3639, 0.9253, 0.0332], ["Al", 0.5943, 0.7882, 0.3002], ["N", 0.1524, 0.2643, 0.4219], ["N", 0.7339, 0.4434, 0.2951], ["Al", 0.7139, 0.5084, 0.7029], ["N", 0.3201, 0.6822, 0.3341], ["Al", 0.0674, 0.9441, 0.4363], ["Al", 0.9866, 0.9159, 0.818], ["Al", 0.7911, 0.3715, 0.1625], ["N", 0.029, 0.0359, 0.5649], ["Al", 0.1766, 0.5712, 0.0144], ["Al", 0.303, 0.7618, 0.4677], ["N", 0.7139, 0.1021, 0.3583], ["Al", 0.5946, 0.6439, 0.5405], ["Al", 0.3912, 0.1583, 0.0494], ["N", 0.0877, 0.6465, 0.4397], ["N", 0.3084, 0.4666, 0.5015], ["Al", 0.7879, 0.8476, 0.4143], ["N", 0.6853, 0.2247, 0.9129], ["Al", 0.8832, 0.9935, 0.0224], ["N", 0.4963, 0.2914, 0.4904], ["N", 0.6867, 0.8673, 0.9156], ["Al", 0.154, 0.0411, 0.9571], ["Al", 0.4771, 0.0424, 0.6726], ["N", 0.0769, 0.0528, 0.8197], ["N", 0.2628, 0.1575, 0.9495], ["N", 0.5303, 0.0548, 0.5208], ["Al", 0.5294, 0.8512, 0.8567], ["Al", 0.7422, 0.9553, 0.7968], ["N", 0.7539, 0.6764, 0.0478], ["N", 0.7246, 0.6649, 0.6448], ["N", 0.8633, 0.5028, 0.4837], ["N", 0.4855, 0.5806, 0.9686], ["N", 0.7575, 0.9398, 0.5347], ["Al", 0.6849, 0.3783, 0.953], ["N", 0.0589, 0.4604, 0.822], ["N", 0.6392, 0.4691, 0.8308], ["N", 0.9118, 0.6475, 0.2549], ["Al", 0.0393, 0.5429, 0.209], ["N", 0.2401, 0.4262, 0.9829], ["N", 0.7038, 0.3811, 0.6093], ["Al", 0.1187, 0.9663, 0.1969], ["Al", 0.449, 0.4251, 0.4292], ["N", 0.1413, 0.6874, 0.9089], ["N", 0.2157, 0.8961, 0.9683], ["Al", 0.777, 0.7115, 0.1967], ["Al", 0.9697, 0.3784, 0.4466], ["N", 0.0222, 0.538, 0.0539], ["Al", 0.2172, 0.5685, 0.404], ["Al", 0.9871, 0.4074, 0.9622], ["Al", 0.591, 0.6714, 0.0582], ["N", 0.4914, 0.6269, 0.661], ["N", 0.9443, 0.8569, 0.9688], ["N", 0.7265, 0.0286, 0.0996], ["Al", 0.0872, 0.7995, 0.0255], ["Al", 0.132, 0.3578, 0.2812], ["Al", 0.2194, 0.8079, 0.8358], ["N", 0.8486, 0.0593, 0.8686], ["Al", 0.0382, 0.3555, 0.7099], ["Al", 0.397, 0.7548, 0.6689], ["Al", 0.8622, 0.5741, 0.9995], ["N", 0.1933, 0.4995, 0.2596], ["Al", 0.8645, 0.5214, 0.3294], ["N", 0.1151, 0.8571, 0.7249], ["N", 0.8586, 0.8666, 0.7247], ["N", 0.6241, 0.7818, 0.4645], ["Al", 0.7122, 0.4476, 0.4643], ["N", 0.0335, 0.0421, 0.079], ["N", 0.3007, 0.0484, 0.6666], ["Al", 0.0098, 0.1904, 0.1228], ["Al", 0.6845, 0.9944, 0.2538], ["N", 0.0605, 0.421, 0.5672], ["Al", 0.4025, 0.022, 0.2606], ["Al", 0.998, 0.5654, 0.5438], ["N", 0.5865, 0.9224, 0.7213], ["Al", 0.1891, 0.2795, 0.0222], ["N", 0.2948, 0.937, 0.1826], ["Al", 0.4572, 0.1617, 0.4292], ["N", 0.0968, 0.8068, 0.2], ["N", 0.082, 0.0568, 0.3273], ["N", 0.3832, 0.7846, 0.8253], ["Al", 0.2583, 0.7745, 0.2109], ["N", 0.8602, 0.225, 0.1732], ["N", 0.9815, 0.4181, 0.2911], ["N", 0.4744, 0.1887, 0.7436], ["N", 0.3632, 0.4785, 0.7863], ["Al", 0.8629, 0.7065, 0.7106], ["Al", 0.3039, 0.1802, 0.7625], ["Al", 0.0353, 0.154, 0.4575], ["N", 0.8979, 0.2406, 0.4605], ["N", 0.9115, 0.2613, 0.7383], ["N", 0.4536, 0.4447, 0.2524], ["Al", 0.6884, 0.0754, 0.5144], ["Al", 0.3383, 0.5594, 0.2199], ["Al", 0.593, 0.5221, 0.2834], ["N", 0.4327, 0.1706, 0.2057], ["N", 0.2017, 0.2976, 0.7118], ["Al", 0.5252, 0.9138, 0.4587], ["Al", 0.3032, 0.9762, 0.5206], ["Al", 0.3975, 0.4366, 0.9505], ["Al", 0.3862, 0.7022, 0.975], ["N", 0.5752, 0.5273, 0.444], ["N", 0.5312, 0.9326, 0.2953], ["N", 0.1896, 0.868, 0.4844], ["Al", 0.2188, 0.4198, 0.8186], ["Al", 0.1427, 0.0065, 0.6848], ["Al", 0.6083, 0.9491, 0.0277], ["Al", 0.0327, 0.6146, 0.8149], ["N", 0.0048, 0.6607, 0.6623], ["N", 0.4528, 0.2971, 0.9951], ["Al", 0.5085, 0.5527, 0.8063], ["N", 0.3284, 0.0762, 0.3944], ["Al", 0.8133, 0.7714, 0.9363], ["N", 0.0313, 0.2597, 0.9744], ["Al", 0.9813, 0.1673, 0.8515], ["Al", 0.7742, 0.1812, 0.7943], ["N", 0.7105, 0.1615, 0.6464], ["Al", 0.8208, 0.2684, 0.6029], ["Al", 0.5306, 0.1973, 0.8922], ["Al", 0.8244, 0.1967, 0.325], ["N", 0.2899, 0.6593, 0.098], ["N", 0.9445, 0.8447, 0.44], ["Al", 0.3488, 0.547, 0.6365], ["N", 0.7462, 0.8461, 0.2645], ["Al", 0.1233, 0.7518, 0.5995], ["N", 0.6504, 0.3198, 0.1132], ["Al", 0.2111, 0.1565, 0.3161], ["N", 0.4809, 0.0403, 0.9805], ["Al", 0.7233, 0.185, 0.0733], ["N", 0.8786, 0.6477, 0.8578], ["N", 0.4948, 0.8153, 0.027], ["N", 0.1574, 0.2426, 0.1805], ["Al", 0.6789, 0.8284, 0.6204], ["N", 0.8301, 0.4248, 0.0094], ["N", 0.6077, 0.6615, 0.2186], ["N", 0.2681, 0.6803, 0.61], ["Al", 0.4992, 0.3125, 0.1602]]}, "run_times": ["r²SCAN and HSE06 on the channel's crystal in our DFT code (8 atoms): 8 s on 16 vCPUs (Intel Xeon).", "melt and quench of the insulator on the channel with PET-MAD, 10 runs (316 atoms): 1,041 to 3,436 s each on 16 vCPUs (AMD EPYC, Intel Xeon).", "r²SCAN relaxation of the stack in our DFT code, 10 runs (412 atoms): 149 to 624 s each on 16 vCPUs (AMD EPYC, Intel Xeon).", "melt, quench and vibrations of the glass with PET-MAD, on its energy's gradient, 6 runs (142 atoms): 4,654 to 4,740 s each on 4 vCPUs (AMD EPYC).", "r²SCAN relaxation of the glass in our DFT code, 6 runs (142 atoms): 60 to 143 s each on 16 vCPUs (AMD EPYC, Intel Xeon).", "levels of the glass in our DFT code, once with HSE06 and twice with dielectric-dependent PBE0, 6 runs (142 atoms): 159 to 272 s each on 16 vCPUs (AMD EPYC, Intel Xeon)."]}